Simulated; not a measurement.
{"formula": "HgZnSe2", "space_group": "I-42d", "property": "large polarons", "method": {"name": "r²SCAN+rVV10, by Fröhlich's model and Feynman's solution of it, from the band masses, the Born charges and the vibrations at Γ, with the response to a field in r²SCAN", "program": "dft", "known_error": "In our tests on six simple semiconductors and halides, the electrons' coupling lay within 20% of the value that follows from measurements in five (listed by Devreese, arXiv:cond-mat/0004497) and was half of it in CuCl (whose measured phonon we took from memory), and holes, edges of d or f bands and compounds of Pb, Bi or Po weren't tested."}, "notes": ["Spin–orbit coupling is left out. Where an edge is made of the levels of Hg or Se, other than s levels, it can change that carrier's mass severalfold, and the other values change with the mass.", "Masses are in electron masses, at the polar phonons' energy from each band edge, and α is the Fröhlich coupling. The model leaves out short-range forces, which can trap a carrier whatever its α."], "caution": "Some of these results are doubtful; see the notes after them.", "values": {"electron_frohlich_coupling": null, "electron_polaron_binding_meV": null, "electron_polaron_mass_m_e": null, "hole_frohlich_coupling": null, "hole_polaron_binding_meV": null, "hole_polaron_mass_m_e": null, "mean_longitudinal_polar_phonon_meV": null}, "structure": {"cell": {"a": 5.914, "c": 11.631}, "sites": [["Hg", "4a", 0, 0, 0], ["Zn", "4b", 0, 0, 0.5], ["Se", "8d", 0.2815, 0.25, 0.125]], "relaxed_in": "r²SCAN+rVV10", "starting_structure": "a calculated one from the Alexandria database"}, "ground_state": {"method": "r²SCAN+rVV10", "program": "dft", "energy_above_hull_meV_per_atom": 17, "magnetic_order": "none"}, "notes_on_the_results": {"notes": ["A polar vibration is so soft that the coupling depends on small errors in the forces. The lowest polar one lies at 26 cm⁻¹, and its kinetic energy is 78% Hg and 17% Se. Adding (2.5 meV)² to the square of each vibration's energy changes the coupling by more than our limit of 8%.", "ε∞ is 8.96 and ε₀ is 16.0, and 1/ε∞ − 1/ε₀, as a mean over directions, is 0.0491. The longitudinal polar modes that screen most lie between 5 and 29 meV. One mean stands for them only roughly. Of all this, only ε∞ counts as a value.", "Electrons, at Γ: the conductivity mass is 0.046, and α uses ⟨√m⟩² = 0.046. Summed over the polar modes, α is 0.32, and with a mean phonon of 17 meV the length √(ħ/2mω) is 69.6 Å. The polaron is bound by 5.4 meV, and its mass is 0.049. None of these numbers for the electrons counts as a value, since they rest on that soft vibration.", "Holes, at Γ: the conductivity mass is 0.28, and α uses ⟨√m⟩² = 0.35. Summed over the polar modes, α is 0.84, and with a mean phonon of 17 meV the length √(ħ/2mω) is 24.8 Å. The polaron is bound by 14.8 meV, and its mass is 0.38. With the band's anisotropy, the coupling is taken to add to the polaron's mass as α = 1.67 would in a round band. By direction and band, the masses run from about 0.049 to 0.90 or more, so one mass stands for them only roughly. None of these numbers for the holes counts as a value, since they rest on that soft vibration.", "With so narrow a calculated gap, ε∞ and a light band's mass can be far off, and the polarons' values with them.", "The remaining notes are on the crystal's structure and ground state.", "Only estimates put some other structures of this formula higher, so one may still be lower. They rest partly on a stored DFT result in the DFT code's r²SCAN, shifted by a fit to the scale of the DFT code's r²SCAN+rVV10, and partly on a structure that a learned potential relaxed, and DFT didn't.", "In r²SCAN+rVV10, a gap as narrow as this crystal's is often half the real one, or less."]}, "run_times": {"this_property": ["r²SCAN+rVV10 finite-difference Γ-point phonons with their ground state (8 atoms, 200 k-points): 62 s on 16 vCPUs (AMD EPYC).", "r²SCAN DFPT permittivity and Born charges with their ground state (8 atoms, 200 k-points, further k-points of its own for the field's response): 44 s on 16 vCPUs (AMD EPYC).", "r²SCAN+rVV10 single point with band energies (8 atoms, 147 k-points, bands at 49 k-points): 21 s on 4 vCPUs (AMD EPYC).", "Together these used 30 vCPU-minutes."]}}